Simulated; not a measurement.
{"formula": "Ce4NS3Cl3", "space_group": "Cmc2_1", "property": "effective masses", "method": {"name": "r²SCAN without spin–orbit coupling or phonons, as the bare bands' conductivity masses, averaged over each edge's carriers at 300 K", "program": "The DFT code and BoltzTraP2 26.3.1"}, "notes": ["A carrier's mass is the harmonic mean over directions.", "The distance to the next band is the least at one k-point, among the states within 0.1 eV of the edge.", "The masses are averaged over magnetic domains.", "A density-of-states mass is that of one band with both spins which would hold as many carriers.", "The moments are held in their order, which a real crystal may have lost at 300 K. Another order, even of nearly the same energy, can halve or double a heavy mass.", "Values are capped at 50 mₑ. A heavier mass is only rough, and the interpolation's noise can make it far too light.", "Coordinates of k are in the reciprocal axes of the conventional cell.", "The remaining notes are on the crystal's structure and ground state.", "r²SCAN leaves the 4f electron of trivalent Ce at the Fermi level, which can make an insulator a metal. A partly filled 4f shell has several states in r²SCAN, and a calculation can end in one that is up to 0.1 eV per atom above the lowest.", "r²SCAN can choose the wrong magnetic order, or give one to a crystal that really has none."], "caution": "Some of these results are doubtful; see the notes after them.", "structure": {"cell": {"a": 9.366, "b": 16.211, "c": 6.947}, "sites": [["Ce", "4a", 0, 0.1597, 0], ["Ce", "4a", 0, 0.2983, 0.4571], ["Ce", "8b", 0.1993, 0.1021, 0.4578], ["N", "4a", 0, 0.1668, 0.3437], ["S", "4a", 0, 0.0285, 0.7285], ["S", "8b", 0.2004, 0.2333, 0.7422], ["Cl", "4a", 0, 0.3721, 0.0707], ["Cl", "8b", 0.1966, 0.4344, 0.5655]], "relaxed_in": "r²SCAN", "starting_structure": "a calculated one from the Materials Project"}, "values": {"electron_mass_mₑ": "over 50", "electron_masses_by_direction_mₑ": {"along c": "over 50", "along a": "over 50", "along b": "over 50"}, "electron_density_of_states_mass_mₑ": 28, "effective_density_of_conduction_states_at_300_K_per_cm3": 3.7e+21, "conduction_bottom_at": "zone-boundary point k = (0, 1, 0.5)", "distance_to_the_next_conduction_band_of_its_spin_eV": 0.0, "distance_to_the_conduction_bottom_of_the_other_spin_eV": 0.02, "hole_mass_mₑ": "over 50", "hole_masses_by_direction_mₑ": {"along c": "over 50", "along b": "over 50", "along a": "over 50"}, "hole_density_of_states_mass_mₑ": 22, "effective_density_of_valence_states_at_300_K_per_cm3": 2.6e+21, "valence_top_at": "zone-boundary point k = (0, 0, 0.5)", "distance_to_the_next_valence_band_of_its_spin_eV": 0.0, "distance_to_the_valence_top_of_the_other_spin_eV": 0.05}, "ground_state": {"method": "r²SCAN", "program": "dft", "energy_above_hull_meV_per_atom": 0, "magnetic_order": "ferrimagnetic"}, "notes_on_the_results": {"notes": ["The conduction band comes within 0.02 eV of its bottom at the zone-boundary point k = (0, 0, 0.5) too.", "Electrons, whose edge lies at the zone-boundary point k = (0, 1, 0.5): 300 mₑ along c, 420 along a and 600 along b, with a harmonic mean of 410. Their band comes within 0.02 eV of that edge at the zone-boundary point k = (0, 0, 0.5), where the gap counts as direct. Their density-of-states mass, that of one band with both spins which would hold as many carriers as all their valleys do, is 28.0 mₑ. At the edge's own wavevector, the next band of its spin lies 0.02 eV higher. Among the states within 0.1 eV of the edge, that vertical distance falls to zero. The other spin's edge lies about 0.02 eV higher.", "Holes, whose edge lies at the zone-boundary point k = (0, 0, 0.5): 140 mₑ along c, 170 along b and 280 along a, with a harmonic mean of 180. Their density-of-states mass, that of one band with both spins which would hold as many carriers as all their valleys do, is 21.8 mₑ. Two bands of one spin meet at the edge. The other spin's edge lies about 0.05 eV lower.", "The conduction band may be cerium's 4f, which r²SCAN misplaces.", "A check of the slopes at some points suggests that the interpolation makes the electrons about 12% too heavy.", "The remaining notes are on the crystal's structure and ground state.", "The crystal's relaxation began in space group P6_3mc with 22 atoms in the primitive cell, and didn't keep that symmetry.", "Beside the open 4f shell of trivalent Ce, the gap in r²SCAN usually opens at the 4f levels, and one of this size was typically a third of HSE06's in our tests."], "on_the_method": {"known_error": "We have no test on magnets or on bands as narrow as its electrons' and holes', whose masses depend strongly on the functional, and whose real carriers often hop as small polarons."}}, "run_times": {"this_property": ["r²SCAN single point with band energies, 6 runs (22 atoms, 96 k-points, spin-polarised): from 79 min (bands at 61 k-points) to 1.7 h (bands at 320 k-points) on 16 vCPUs (AMD EPYC), summing to 8.8 h.", "BoltzTraP2, band interpolation and Boltzmann transport (22 atoms, 32 bands, 61 irreducible k-points): 7 s on 4 vCPUs (AMD EPYC).", "Together these used 141 vCPU-hours."]}}